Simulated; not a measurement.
{"formula": "Sc7S", "space_group": "Cmcm", "property": "electric field gradients and quadrupole couplings", "method": {"name": "r²SCAN", "program": "dft", "known_error": "In our tests on 74 crystals, none a known magnet or with a U, 83 quadrupole couplings lay typically 10% from the measured ones, but small ones can be far off, and in four salts with nearly degenerate d orbitals Fe's Mössbauer splittings were mostly 1.6 to 3 times too large."}, "notes": ["The gradients are for atoms at rest. Vzz is the tensor's principal value of largest size. A coupling is the size of eQVzz/h, for the isotope's tabulated quadrupole moment Q (Stone, IAEA, INDC(NDS)-0833, 2021). A site's number counts its element's sites in the structure's order."], "caution": "Some of these results are doubtful; see the notes after them.", "values": {"sites": {"Sc1": {"Vzz_1e21_V_per_m2": 2.93, "asymmetry": 0.23, "Vzz_axis": "along b", "isotope": "45Sc", "quadrupole_coupling_size_MHz": 15.6, "highest_NQR_line_MHz": 3.32}, "Sc2": {"Vzz_1e21_V_per_m2": 2.85, "asymmetry": 0.41, "isotope": "45Sc", "quadrupole_coupling_size_MHz": 15.1, "highest_NQR_line_MHz": 3.19}, "Sc3": {"Vzz_1e21_V_per_m2": 1.58, "asymmetry": 0.62, "Vzz_axis": "along a", "isotope": "45Sc", "quadrupole_coupling_size_MHz": 8.43, "highest_NQR_line_MHz": 1.73}, "Sc4": {"Vzz_1e21_V_per_m2": 2.51, "asymmetry": 0.81, "isotope": "45Sc", "quadrupole_coupling_size_MHz": 13.4, "highest_NQR_line_MHz": 2.67}, "S": {"Vzz_1e21_V_per_m2": -2.38, "asymmetry": 0.29, "isotope": "33S", "quadrupole_coupling_size_MHz": 4.0, "highest_NQR_line_MHz": 2.03}}}, "structure": {"cell": {"a": 3.516, "b": 11.473, "c": 17.849}, "sites": [["Sc", "4c", 0, 0.0346, 0.25], ["Sc", "8f", 0, 0.1446, 0.0153], ["Sc", "8f", 0, 0.2522, 0.6558], ["Sc", "8f", 0, 0.476, 0.1101], ["S", "4c", 0, 0.3558, 0.25]], "relaxed_in": "r²SCAN", "starting_structure": "a guess, made by putting other elements into a known structure and scaling its cell"}, "ground_state": {"method": "r²SCAN", "program": "dft", "energy_above_hull_meV_per_atom": 58, "magnetic_order": "ferromagnetic", "kind_of_order_is_decided_in_this_method": false}, "notes_on_the_results": {"notes": ["At S, a coarser mesh of k-points may change the gradient by up to a quarter, or by 0.04 × 10²¹ V/m² where it is small.", "The gradients are those of the magnetic state, whose order, uneven filling of the orbitals or slight distortion can give a site a gradient or an asymmetry that the structure's symmetry forbids. Where it makes a site's atoms differ, the largest is given. Vzz runs from +2.81 to +2.93 at Sc1, from +1.61 to +2.85 at Sc2, from +1.20 to +1.58 at Sc3, from ±2.20 to 2.51 at Sc4 and from −2.38 to −2.18 at S. An NQR line leaves out the hyperfine field of that order, which would split it.", "Where the asymmetry is near 1, Vzz's sign and axis say little.", "The remaining notes are on the crystal's structure and ground state.", "The magnetic order is undecided, since the lowest states are too close to rank with confidence. DFT often gives a metal weak moments that the real one lacks, so this one's may not be real.", "In its magnetic order, a distortion shifts atoms by up to 0.02 Å, which is averaged out in the structure that is given."]}, "run_times": {"this_property": ["r²SCAN single point with electric field gradients, 2 runs (16 atoms, spin-polarised): 1.8 min (300 k-points) and 2.5 min (540 k-points) on 16 vCPUs (AMD EPYC)."]}}